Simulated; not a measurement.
{"formula": "DyPtSb", "space_group": "F-43m", "property": "Bader charges", "method": {"name": "r²SCAN, with Bader's analysis of the density", "program": "our DFT code", "known_error": "In our tests on ten compounds of lanthanides with 4f in the core, our DFT code's charge on the lanthanide was 0.03 to 0.08 e higher than VASP's, and no other element's differed by more."}, "notes": ["A Bader charge is not an oxidation state: in a salt it's usually smaller, and in an alloy it also counts how the atoms share the space.", "Our own script averages the atoms' charges, and gives any maximum of the density on a bond between two like atoms of a non-metal or metalloid to those atoms.", "The values leave out spin–orbit coupling.", "The remaining notes are on the crystal's structure and ground state.", "Dy is calculated as trivalent, with its 4f electrons held in the core, so their moment and levels are left out. Its PAW file is pslibrary's, regenerated with an added f projector that was set by agreement with VASP.", "The ground state's band edges weren't searched for again with spin–orbit coupling, so its gap with that may be too wide. The ground state's two gaps alone don't show whether spin–orbit coupling has inverted the bands.", "With spin–orbit coupling a gap in r²SCAN is usually too narrow, unless the bands are inverted, so it needn't be nearer the real one than the gap without.", "The ground state's values with spin–orbit coupling are our DFT code's without it, plus the changes that VASP finds in r²SCAN, since our DFT code can't add it with our PAW files that hold 4f electrons in the core."], "caution": "The crystal's structure or ground state is in some doubt; see the notes after the results.", "structure": {"cell": {"a": 6.568}, "sites": [["Dy", "4a", 0, 0, 0], ["Pt", "4c", 0.25, 0.25, 0.25], ["Sb", "4b", 0.5, 0.5, 0.5]], "relaxed_in": "r²SCAN", "starting_structure": "a calculated one from the Materials Project"}, "values": {"mean_charges_e": {"Dy": 1.66, "Pt": -1.43, "Sb": -0.23}, "mean_basin_volumes_Å3": {"Dy": 16.6, "Pt": 26.0, "Sb": 28.3}}, "ground_state": {"method": "r²SCAN", "program": "our DFT code", "energy_above_hull_meV_per_atom": 0, "magnetic_order_without_4f_moments": "none"}, "notes_on_the_results": {"notes": ["The remaining notes are on the crystal's structure and ground state.", "Without spin–orbit coupling, a narrow gap in r²SCAN of a compound of Sb, Te, Hg or Tl can be too wide as well as too narrow."]}, "run_times": {"this_property": ["Our DFT code, r²SCAN single point with Bader charges (3 atoms, 8×8×8 k-mesh): 5 s on 4 vCPUs (AMD EPYC)."]}}